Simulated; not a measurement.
{"material": "amorphous Ti₀.₇Hf₀.₃O₂ on GaN", "family": "amorphous insulators on GaN and silicon carbide", "design": {"channel": "GaN", "host": "Ti", "guest": "Hf", "share": 0.3, "nitrogen": 0}, "what": "one periodic stack of amorphous Ti₀.₇Hf₀.₃O₂ and GaN(0001), with two interfaces", "formula": "Ga120Hf11Ti25H18N120O81", "method": "Quenched from the melt with the learned potential PET-MAD, and partly relaxed in r²SCAN with the channel's inner planes held. The barriers use this stack's line-up, HSE06 edges for the channel, and dielectric-dependent PBE0 edges for the vibrating glass. The channel is two mirrored halves, whose backs are capped with hydrogen and face each other across a gap.", "check_against_measurements": {"summary": "Barriers for holes were compared with 18 photoemission values from three groups, mostly of simple oxides on GaN. A change of insulator within one group's values was 0.63 eV off, against 1.03 eV for predicting no change, but among the metal oxides alone it was hardly better than predicting no change. Barriers for electrons failed the same check (1.6 eV off, no better than no change), and oxynitrides, the interface's own dipole and the other properties are unchecked.", "properties": {"barrier for holes": {"bar": "missed, with an error in a change of 0.63 eV, where 0.5 was allowed and predicting no change gives 1.03", "least_change_taken_as_resolved": "0.65 eV"}}, "failed": {"barrier for electrons": "an error in a change of 1.63 eV, against a bar of 0.50 and 1.60 for predicting no change"}}, "known_limit": "Against 12 measured cases on GaN and SiC, ten of this method's conduction edges were within about 0.8 eV, as often high as low. MgO's was about 3 eV too low, and that of an oxide of Al and Ti 1.5 eV too high. So a change in the barrier for electrons between insulators was no better than predicting none.", "caveats": ["By our own rule, a cell is partly crystallised if its cations' strongest Bragg peak is over half a perfect crystal's. Glassy ones have 0.15 to 0.4 of it, and some lie between.", "The hybrid's gaps of these glasses can miss those of real films by about 2 eV either way. Silica's is 9.9 eV against a measured 8.9 (Afanas'ev and Stesmans, 2000), and MgO's barriers on GaN are 2.3 eV for holes and 0.1 for electrons, against a measured 1.2 and 2.8 (Supardan and colleagues, 2019)."], "against_photoemission": "This very pair wasn't compared. In the check's TiO₂ on GaN, the insulator's conduction edge over the channel's valence edge is 0.53 eV above one group's measured value, and the barrier for holes is 0.34 eV above one group's measured value. This design may miss by another amount.", "quench_ps": 13.8, "partly_crystallised": false, "strongest_bragg_peak_of_the_cations": 0.424, "barriers_ev": {"electrons": 0.683, "holes": 1.08}, "r2scan_gap_at_one_k_point_ev": 2.42, "largest_force_left_ev_angstrom": 0.188, "structure_from_learned_potential": {"lattice_angstrom": [[9.567, 5.524, 0.0], [-9.567, 5.524, 0.0], [0.0, 0.0, 44.939]], "sites_fractional": [["Ga", 0.0, 0.4988, 0.6266], ["Ga", 0.1666, 0.8301, 0.6245], ["Ga", 0.0007, 0.0004, 0.6237], ["Ga", 0.1684, 0.3335, 0.623], ["Ga", 0.3329, 0.6652, 0.6244], ["Ga", 0.3273, 0.1617, 0.6248], ["Ga", 0.4985, 0.5024, 0.6217], ["Ga", 0.6697, 0.8308, 0.6264], ["Ga", 0.5002, 0.9993, 0.6216], ["Ga", 0.6679, 0.3313, 0.626], ["Ga", 0.8308, 0.6635, 0.6245], ["Ga", 0.8282, 0.1619, 0.6247], ["N", 0.1652, 0.6637, 0.6102], ["N", 0.3302, 0.9978, 0.6093], ["N", 0.1655, 0.1654, 0.6092], ["N", 0.3314, 0.5007, 0.6083], ["N", 0.5027, 0.8306, 0.6112], ["N", 0.4982, 0.3309, 0.6121], ["N", 0.6683, 0.6676, 0.609], ["N", 0.8322, 0.9971, 0.61], ["N", 0.6664, 0.1668, 0.6094], ["N", 0.8343, 0.4982, 0.6111], ["N", 0.9996, 0.8315, 0.6114], ["N", 0.9973, 0.331, 0.6117], ["Ga", 0.1663, 0.666, 0.5669], ["Ga", 0.3323, 0.9996, 0.5663], ["Ga", 0.1667, 0.1664, 0.5662], ["Ga", 0.3329, 0.5004, 0.5658], ["Ga", 0.5008, 0.8322, 0.567], ["Ga", 0.5, 0.3325, 0.5673], ["Ga", 0.6675, 0.6679, 0.5663], ["Ga", 0.8327, 0.9993, 0.5668], ["Ga", 0.6672, 0.1673, 0.5664], ["Ga", 0.8338, 0.4997, 0.5673], ["Ga", 1.0, 0.833, 0.5671], ["Ga", 0.9994, 0.3333, 0.5673], ["N", 0.0, 0.5, 0.5523], ["N", 0.1667, 0.8333, 0.5523], ["N", 0.0, 0.0, 0.5523], ["N", 0.1667, 0.3333, 0.5523], ["N", 0.3333, 0.6667, 0.5523], ["N", 0.3333, 0.1667, 0.5523], ["N", 0.5, 0.5, 0.5523], ["N", 0.6667, 0.8333, 0.5523], ["N", 0.5, 0.0, 0.5523], ["N", 0.6667, 0.3333, 0.5523], ["N", 0.8333, 0.6667, 0.5523], ["N", 0.8333, 0.1667, 0.5523], ["Ga", 0.0, 0.5, 0.5088], ["Ga", 0.1667, 0.8333, 0.5088], ["Ga", 0.0, 0.0, 0.5088], ["Ga", 0.1667, 0.3333, 0.5088], ["Ga", 0.3333, 0.6667, 0.5088], ["Ga", 0.3333, 0.1667, 0.5088], ["Ga", 0.5, 0.5, 0.5088], ["Ga", 0.6667, 0.8333, 0.5088], ["Ga", 0.5, 0.0, 0.5088], ["Ga", 0.6667, 0.3333, 0.5088], ["Ga", 0.8333, 0.6667, 0.5088], ["Ga", 0.8333, 0.1667, 0.5088], ["N", 0.1667, 0.6667, 0.4945], ["N", 0.3333, 1.0, 0.4945], ["N", 0.1667, 0.1667, 0.4945], ["N", 0.3333, 0.5, 0.4945], ["N", 0.5, 0.8333, 0.4945], ["N", 0.5, 0.3333, 0.4945], ["N", 0.6667, 0.6667, 0.4945], ["N", 0.8333, 1.0, 0.4945], ["N", 0.6667, 0.1667, 0.4945], ["N", 0.8333, 0.5, 0.4945], ["N", 0.0, 0.8333, 0.4945], ["N", 1.0, 0.3333, 0.4945], ["Ga", 0.1667, 0.6667, 0.451], ["Ga", 0.3333, 1.0, 0.451], ["Ga", 0.1667, 0.1667, 0.451], ["Ga", 0.3333, 0.5, 0.451], ["Ga", 0.5, 0.8333, 0.451], ["Ga", 0.5, 0.3333, 0.451], ["Ga", 0.6667, 0.6667, 0.451], ["Ga", 0.8333, 1.0, 0.451], ["Ga", 0.6667, 0.1667, 0.451], ["Ga", 0.8333, 0.5, 0.451], ["Ga", 0.0, 0.8333, 0.451], ["Ga", 1.0, 0.3333, 0.451], ["N", 0.0, 0.5, 0.4367], ["N", 0.1667, 0.8333, 0.4367], ["N", 0.0, 0.0, 0.4367], ["N", 0.1667, 0.3333, 0.4367], ["N", 0.3333, 0.6667, 0.4367], ["N", 0.3333, 0.1667, 0.4367], ["N", 0.5, 0.5, 0.4367], ["N", 0.6667, 0.8333, 0.4367], ["N", 0.5, 0.0, 0.4367], ["N", 0.6667, 0.3333, 0.4367], ["N", 0.8333, 0.6667, 0.4367], ["N", 0.8333, 0.1667, 0.4367], ["Ga", 0.0, 0.5, 0.3932], ["Ga", 0.1667, 0.8333, 0.3932], ["Ga", 0.0, 0.0, 0.3932], ["Ga", 0.1667, 0.3333, 0.3932], ["Ga", 0.3333, 0.6667, 0.3932], ["Ga", 0.3333, 0.1667, 0.3932], ["Ga", 0.5, 0.5, 0.3932], ["Ga", 0.6667, 0.8333, 0.3932], ["Ga", 0.5, 0.0, 0.3932], ["Ga", 0.6667, 0.3333, 0.3932], ["Ga", 0.8333, 0.6667, 0.3932], ["Ga", 0.8333, 0.1667, 0.3932], ["N", 0.1667, 0.6667, 0.3789], ["N", 0.3333, 1.0, 0.3789], ["N", 0.1667, 0.1667, 0.3789], ["N", 0.3333, 0.5, 0.3789], ["N", 0.5, 0.8333, 0.3789], ["N", 0.5, 0.3333, 0.3789], ["N", 0.6667, 0.6667, 0.3789], ["N", 0.8333, 1.0, 0.3789], ["N", 0.6667, 0.1667, 0.3789], ["N", 0.8333, 0.5, 0.3789], ["N", 0.0, 0.8333, 0.3789], ["N", 1.0, 0.3333, 0.3789], ["H", 0.3333, 1.0, 0.3562], ["H", 0.1667, 0.1667, 0.3562], ["H", 0.3333, 0.5, 0.3562], ["H", 0.5, 0.8333, 0.3562], ["H", 0.6667, 0.6667, 0.3562], ["H", 0.6667, 0.1667, 0.3562], ["H", 0.8333, 0.5, 0.3562], ["H", 0.0, 0.8333, 0.3562], ["H", 1.0, 0.3333, 0.3562], ["Ga", 0.9977, 0.5051, 0.0018], ["Ga", 0.1662, 0.8345, 0.9985], ["Ga", 0.9995, 0.9997, 0.9995], ["Ga", 0.1658, 0.3337, 1.0], ["Ga", 0.3311, 0.6664, 0.9993], ["Ga", 0.3375, 0.1659, 0.0015], ["Ga", 0.4926, 0.492, 0.9979], ["Ga", 0.6663, 0.8336, 0.9999], ["Ga", 0.498, 0.9996, 0.9998], ["Ga", 0.6643, 0.3323, 0.0013], ["Ga", 0.8313, 0.6688, 0.0032], ["Ga", 0.8355, 0.1697, 0.9975], ["N", 0.1674, 0.6693, 0.0143], ["N", 0.3316, 0.9971, 0.0149], ["N", 0.1673, 0.1665, 0.0137], ["N", 0.3305, 0.5008, 0.0138], ["N", 0.4991, 0.8323, 0.0137], ["N", 0.5003, 0.333, 0.0155], ["N", 0.6588, 0.6631, 0.0138], ["N", 0.8323, 0.0022, 0.0136], ["N", 0.6675, 0.1654, 0.0133], ["N", 0.8303, 0.5005, 0.0159], ["N", 0.0015, 0.8342, 0.0146], ["N", 0.9997, 0.3369, 0.0136], ["Ga", 0.1674, 0.6677, 0.0576], ["Ga", 0.333, 0.9992, 0.0578], ["Ga", 0.1667, 0.1665, 0.0574], ["Ga", 0.3333, 0.5004, 0.0572], ["Ga", 0.4998, 0.8331, 0.0573], ["Ga", 0.5003, 0.3339, 0.0581], ["Ga", 0.6644, 0.6657, 0.0575], ["Ga", 0.8332, 0.0006, 0.0572], ["Ga", 0.6672, 0.1662, 0.0572], ["Ga", 0.8329, 0.4998, 0.0586], ["Ga", 0.0014, 0.8341, 0.0578], ["Ga", 0.9999, 0.3335, 0.0574], ["N", 0.0, 0.5, 0.072], ["N", 0.1667, 0.8333, 0.072], ["N", 0.0, 0.0, 0.072], ["N", 0.1667, 0.3333, 0.072], ["N", 0.3333, 0.6667, 0.072], ["N", 0.3333, 0.1667, 0.072], ["N", 0.5, 0.5, 0.072], ["N", 0.6667, 0.8333, 0.072], ["N", 0.5, 0.0, 0.072], ["N", 0.6667, 0.3333, 0.072], ["N", 0.8333, 0.6667, 0.072], ["N", 0.8333, 0.1667, 0.072], ["Ga", 0.0, 0.5, 0.1156], ["Ga", 0.1667, 0.8333, 0.1156], ["Ga", 0.0, 0.0, 0.1156], ["Ga", 0.1667, 0.3333, 0.1156], ["Ga", 0.3333, 0.6667, 0.1156], ["Ga", 0.3333, 0.1667, 0.1156], ["Ga", 0.5, 0.5, 0.1156], ["Ga", 0.6667, 0.8333, 0.1156], ["Ga", 0.5, 0.0, 0.1156], ["Ga", 0.6667, 0.3333, 0.1156], ["Ga", 0.8333, 0.6667, 0.1156], ["Ga", 0.8333, 0.1667, 0.1156], ["N", 0.1667, 0.6667, 0.1298], ["N", 0.3333, 1.0, 0.1298], ["N", 0.1667, 0.1667, 0.1298], ["N", 0.3333, 0.5, 0.1298], ["N", 0.5, 0.8333, 0.1298], ["N", 0.5, 0.3333, 0.1298], ["N", 0.6667, 0.6667, 0.1298], ["N", 0.8333, 1.0, 0.1298], ["N", 0.6667, 0.1667, 0.1298], ["N", 0.8333, 0.5, 0.1298], ["N", 0.0, 0.8333, 0.1298], ["N", 1.0, 0.3333, 0.1298], ["Ga", 0.1667, 0.6667, 0.1734], ["Ga", 0.3333, 1.0, 0.1734], ["Ga", 0.1667, 0.1667, 0.1734], ["Ga", 0.3333, 0.5, 0.1734], ["Ga", 0.5, 0.8333, 0.1734], ["Ga", 0.5, 0.3333, 0.1734], ["Ga", 0.6667, 0.6667, 0.1734], ["Ga", 0.8333, 1.0, 0.1734], ["Ga", 0.6667, 0.1667, 0.1734], ["Ga", 0.8333, 0.5, 0.1734], ["Ga", 0.0, 0.8333, 0.1734], ["Ga", 1.0, 0.3333, 0.1734], ["N", 0.0, 0.5, 0.1876], ["N", 0.1667, 0.8333, 0.1876], ["N", 0.0, 0.0, 0.1876], ["N", 0.1667, 0.3333, 0.1876], ["N", 0.3333, 0.6667, 0.1876], ["N", 0.3333, 0.1667, 0.1876], ["N", 0.5, 0.5, 0.1876], ["N", 0.6667, 0.8333, 0.1876], ["N", 0.5, 0.0, 0.1876], ["N", 0.6667, 0.3333, 0.1876], ["N", 0.8333, 0.6667, 0.1876], ["N", 0.8333, 0.1667, 0.1876], ["Ga", 0.0, 0.5, 0.2312], ["Ga", 0.1667, 0.8333, 0.2312], ["Ga", 0.0, 0.0, 0.2312], ["Ga", 0.1667, 0.3333, 0.2312], ["Ga", 0.3333, 0.6667, 0.2312], ["Ga", 0.3333, 0.1667, 0.2312], ["Ga", 0.5, 0.5, 0.2312], ["Ga", 0.6667, 0.8333, 0.2312], ["Ga", 0.5, 0.0, 0.2312], ["Ga", 0.6667, 0.3333, 0.2312], ["Ga", 0.8333, 0.6667, 0.2312], ["Ga", 0.8333, 0.1667, 0.2312], ["N", 0.1667, 0.6667, 0.2454], ["N", 0.3333, 1.0, 0.2454], ["N", 0.1667, 0.1667, 0.2454], ["N", 0.3333, 0.5, 0.2454], ["N", 0.5, 0.8333, 0.2454], ["N", 0.5, 0.3333, 0.2454], ["N", 0.6667, 0.6667, 0.2454], ["N", 0.8333, 1.0, 0.2454], ["N", 0.6667, 0.1667, 0.2454], ["N", 0.8333, 0.5, 0.2454], ["N", 0.0, 0.8333, 0.2454], ["N", 1.0, 0.3333, 0.2454], ["H", 0.3333, 1.0, 0.2681], ["H", 0.1667, 0.1667, 0.2681], ["H", 0.3333, 0.5, 0.2681], ["H", 0.5, 0.8333, 0.2681], ["H", 0.6667, 0.6667, 0.2681], ["H", 0.6667, 0.1667, 0.2681], ["H", 0.8333, 0.5, 0.2681], ["H", 0.0, 0.8333, 0.2681], ["H", 1.0, 0.3333, 0.2681], ["O", 0.7817, 0.2741, 0.7242], ["O", 0.3425, 0.2866, 0.7612], ["O", 0.0844, 0.729, 0.8159], ["Ti", 0.4965, 0.9917, 0.8719], ["O", 0.8464, 0.503, 0.9059], ["Ti", 0.8005, 0.0744, 0.8786], ["O", 0.9883, 0.5555, 0.9619], ["O", 0.8785, 0.2554, 0.8921], ["Hf", 0.169, 0.6762, 0.9324], ["O", 0.8123, 0.705, 0.7355], ["O", 0.1559, 0.923, 0.8561], ["O", 0.9653, 0.8167, 0.9033], ["Hf", 0.5098, 0.8406, 0.9328], ["O", 0.6314, 0.9928, 0.903], ["Hf", 0.9936, 0.3538, 0.7192], ["O", 0.5852, 0.7318, 0.8175], ["Hf", 0.5488, 0.5347, 0.8171], ["O", 0.1514, 0.3075, 0.9585], ["Ti", 0.5215, 0.566, 0.8886], ["O", 0.0595, 0.6266, 0.7244], ["Ti", 0.8469, 0.0129, 0.6845], ["O", 0.9305, 0.0903, 0.8444], ["O", 0.4841, 0.9856, 0.9589], ["O", 0.0224, 0.5158, 0.6684], ["O", 0.3118, 0.6458, 0.6659], ["O", 0.3573, 0.1561, 0.9608], ["O", 0.4856, 0.5905, 0.716], ["Ti", 0.4767, 0.4287, 0.736], ["O", 0.5622, 0.5504, 0.7697], ["O", 0.6628, 0.8314, 0.9575], ["O", 0.4838, 0.6919, 0.9037], ["O", 0.1816, 0.8179, 0.666], ["O", 0.003, 0.0258, 0.6652], ["Ti", 0.2297, 0.1055, 0.7622], ["Ti", 0.3528, 0.9984, 0.6846], ["Ti", 0.8412, 0.427, 0.81], ["O", 0.4873, 0.1116, 0.8464], ["O", 0.3616, 0.8328, 0.8526], ["O", 0.4642, 0.0966, 0.903], ["Hf", 0.0724, 0.0234, 0.8856], ["O", 0.4773, 0.1518, 0.7079], ["Ti", 0.9141, 0.8907, 0.7492], ["O", 0.8869, 0.827, 0.8447], ["O", 0.3892, 0.3925, 0.8998], ["O", 0.0482, 0.0713, 0.7786], ["Ti", 0.2359, 0.3625, 0.8585], ["Ti", 0.7445, 0.165, 0.7643], ["O", 0.6478, 0.5669, 0.8576], ["Hf", 0.8377, 0.6477, 0.8758], ["O", 0.0624, 0.8441, 0.765], ["Ti", 0.643, 0.3061, 0.7041], ["O", 0.9737, 0.9714, 0.9598], ["O", 0.1233, 0.4433, 0.8643], ["Hf", 0.754, 0.9047, 0.821], ["Hf", 0.0042, 0.215, 0.8017], ["O", 0.5007, 0.5583, 0.6607], ["O", 0.1089, 0.2222, 0.9042], ["Ti", 0.1811, 0.7728, 0.8523], ["Ti", 0.8158, 0.5122, 0.9449], ["O", 0.9682, 0.2819, 0.7603], ["Ti", 0.3341, 0.5027, 0.6884], ["Ti", 0.1706, 0.1746, 0.6906], ["O", 0.3244, 0.6782, 0.9573], ["Ti", 0.35, 0.0153, 0.9331], ["O", 0.3153, 0.335, 0.7088], ["Ti", 0.087, 0.69, 0.7624], ["O", 0.2331, 0.1825, 0.8603], ["O", 0.6376, 0.3954, 0.7465], ["O", 0.8168, 0.6686, 0.9617], ["O", 0.1903, 0.3258, 0.82], ["O", 0.8675, 0.9809, 0.901], ["O", 0.1944, 0.5071, 0.7115], ["O", 0.1394, 0.0565, 0.7234], ["O", 0.871, 0.1998, 0.957], ["O", 0.9509, 0.3562, 0.8166], ["Hf", 0.8323, 0.8303, 0.9345], ["O", 0.2333, 0.0504, 0.8052], ["O", 0.4358, 0.4328, 0.9603], ["O", 0.4511, 0.3231, 0.8204], ["O", 0.7007, 0.6406, 0.9091], ["O", 0.1817, 0.838, 0.9569], ["O", 0.7998, 0.1226, 0.6649], ["O", 0.3488, 0.0339, 0.7584], ["O", 0.792, 0.6458, 0.6648], ["O", 0.5949, 0.4522, 0.7003], ["O", 0.2829, 0.1163, 0.6657], ["O", 0.325, 0.852, 0.7118], ["O", 0.214, 0.3415, 0.6625], ["O", 0.874, 0.497, 0.8513], ["Ti", 0.1654, 0.6608, 0.6882], ["Ti", 0.3968, 0.9105, 0.7494], ["O", 0.0139, 0.2037, 0.7026], ["O", 0.0734, 0.4634, 0.9202], ["O", 0.5882, 0.0083, 0.7535], ["O", 0.8438, 0.8341, 0.788], ["O", 0.7084, 0.2633, 0.7907], ["Ti", 0.6541, 0.635, 0.6863], ["Hf", 0.2955, 0.2763, 0.9355], ["Hf", 0.0374, 0.8825, 0.8111], ["O", 0.7947, 0.0624, 0.7918], ["O", 0.6618, 0.9926, 0.8497], ["O", 0.6884, 0.3203, 0.6661], ["O", 0.6874, 0.3569, 0.9608], ["O", 0.4042, 0.5165, 0.8516], ["O", 0.095, 0.6621, 0.8854], ["Ti", 0.0081, 0.279, 0.93], ["O", 0.2695, 0.7499, 0.7695], ["O", 0.2147, 0.0637, 0.9162], ["O", 0.7059, 0.8355, 0.6686], ["O", 0.9143, 0.536, 0.7745], ["Ti", 0.3545, 0.1572, 0.8352], ["Ti", 0.7407, 0.5599, 0.7647], ["Ti", 0.9794, 0.4497, 0.8797], ["O", 0.3372, 0.8424, 0.9125], ["O", 0.4774, 0.9989, 0.6618], ["O", 0.8309, 0.9565, 0.7251], ["O", 0.7314, 0.5349, 0.8061]]}, "structure_after_r2scan": {"lattice_angstrom": [[9.567, 5.524, 0.0], [-9.567, 5.524, 0.0], [0.0, 0.0, 44.939]], "sites_fractional": [["Ga", 0.0034, 0.5013, 0.6266], ["Ga", 0.1699, 0.8318, 0.6249], ["Ga", 0.003, 0.0025, 0.624], ["Ga", 0.1721, 0.3353, 0.623], ["Ga", 0.3358, 0.6668, 0.6242], ["Ga", 0.3293, 0.1626, 0.6254], ["Ga", 0.5024, 0.5052, 0.6227], ["Ga", 0.6729, 0.8322, 0.6269], ["Ga", 0.5025, 0.0008, 0.6217], ["Ga", 0.6709, 0.3329, 0.6257], ["Ga", 0.8339, 0.6651, 0.6243], ["Ga", 0.8308, 0.1638, 0.6245], ["N", 0.1683, 0.6658, 0.6101], ["N", 0.3328, 0.9995, 0.6094], ["N", 0.1683, 0.1666, 0.6093], ["N", 0.3355, 0.5026, 0.6086], ["N", 0.5059, 0.8326, 0.6113], ["N", 0.5004, 0.3326, 0.6125], ["N", 0.6715, 0.6696, 0.6092], ["N", 0.8347, 0.9987, 0.6101], ["N", 0.6687, 0.1682, 0.6093], ["N", 0.8372, 0.4999, 0.6109], ["N", 0.0028, 0.8338, 0.6116], ["N", 0.0008, 0.3329, 0.6119], ["Ga", 0.1666, 0.6663, 0.5669], ["Ga", 0.3325, 0.9999, 0.5664], ["Ga", 0.167, 0.1665, 0.5664], ["Ga", 0.3335, 0.5007, 0.5659], ["Ga", 0.5014, 0.8326, 0.5671], ["Ga", 0.5, 0.3328, 0.5676], ["Ga", 0.6677, 0.668, 0.5664], ["Ga", 0.833, 0.9993, 0.5669], ["Ga", 0.6674, 0.1675, 0.5663], ["Ga", 0.8342, 0.5, 0.5672], ["Ga", 0.0005, 0.8334, 0.5673], ["Ga", 0.9999, 0.3336, 0.5674], ["N", 0.0, 0.5, 0.5523], ["N", 0.1667, 0.8333, 0.5523], ["N", 0.0, 0.0, 0.5523], ["N", 0.1667, 0.3333, 0.5523], ["N", 0.3333, 0.6667, 0.5523], ["N", 0.3333, 0.1667, 0.5523], ["N", 0.5, 0.5, 0.5523], ["N", 0.6667, 0.8333, 0.5523], ["N", 0.5, 0.0, 0.5523], ["N", 0.6667, 0.3333, 0.5523], ["N", 0.8333, 0.6667, 0.5523], ["N", 0.8333, 0.1667, 0.5523], ["Ga", 0.0, 0.5, 0.5088], ["Ga", 0.1667, 0.8333, 0.5088], ["Ga", 0.0, 0.0, 0.5088], ["Ga", 0.1667, 0.3333, 0.5088], ["Ga", 0.3333, 0.6667, 0.5088], ["Ga", 0.3333, 0.1667, 0.5088], ["Ga", 0.5, 0.5, 0.5088], ["Ga", 0.6667, 0.8333, 0.5088], ["Ga", 0.5, 0.0, 0.5088], ["Ga", 0.6667, 0.3333, 0.5088], ["Ga", 0.8333, 0.6667, 0.5088], ["Ga", 0.8333, 0.1667, 0.5088], ["N", 0.1667, 0.6667, 0.4945], ["N", 0.3333, 1.0, 0.4945], ["N", 0.1667, 0.1667, 0.4945], ["N", 0.3333, 0.5, 0.4945], ["N", 0.5, 0.8333, 0.4945], ["N", 0.5, 0.3333, 0.4945], ["N", 0.6667, 0.6667, 0.4945], ["N", 0.8333, 1.0, 0.4945], ["N", 0.6667, 0.1667, 0.4945], ["N", 0.8333, 0.5, 0.4945], ["N", 0.0, 0.8333, 0.4945], ["N", 1.0, 0.3333, 0.4945], ["Ga", 0.1667, 0.6667, 0.451], ["Ga", 0.3333, 1.0, 0.451], ["Ga", 0.1667, 0.1667, 0.451], ["Ga", 0.3333, 0.5, 0.451], ["Ga", 0.5, 0.8333, 0.451], ["Ga", 0.5, 0.3333, 0.451], ["Ga", 0.6667, 0.6667, 0.451], ["Ga", 0.8333, 1.0, 0.451], ["Ga", 0.6667, 0.1667, 0.451], ["Ga", 0.8333, 0.5, 0.451], ["Ga", 0.0, 0.8333, 0.451], ["Ga", 1.0, 0.3333, 0.451], ["N", 0.0, 0.5, 0.4367], ["N", 0.1667, 0.8333, 0.4367], ["N", 0.0, 0.0, 0.4367], ["N", 0.1667, 0.3333, 0.4367], ["N", 0.3333, 0.6667, 0.4367], ["N", 0.3333, 0.1667, 0.4367], ["N", 0.5, 0.5, 0.4367], ["N", 0.6667, 0.8333, 0.4367], ["N", 0.5, 0.0, 0.4367], ["N", 0.6667, 0.3333, 0.4367], ["N", 0.8333, 0.6667, 0.4367], ["N", 0.8333, 0.1667, 0.4367], ["Ga", 0.0, 0.5, 0.3932], ["Ga", 0.1667, 0.8333, 0.3932], ["Ga", 0.0, 0.0, 0.3932], ["Ga", 0.1667, 0.3333, 0.3932], ["Ga", 0.3333, 0.6667, 0.3932], ["Ga", 0.3333, 0.1667, 0.3932], ["Ga", 0.5, 0.5, 0.3932], ["Ga", 0.6667, 0.8333, 0.3932], ["Ga", 0.5, 0.0, 0.3932], ["Ga", 0.6667, 0.3333, 0.3932], ["Ga", 0.8333, 0.6667, 0.3932], ["Ga", 0.8333, 0.1667, 0.3932], ["N", 0.1667, 0.6667, 0.3789], ["N", 0.3333, 1.0, 0.3789], ["N", 0.1667, 0.1667, 0.3789], ["N", 0.3333, 0.5, 0.3789], ["N", 0.5, 0.8333, 0.3789], ["N", 0.5, 0.3333, 0.3789], ["N", 0.6667, 0.6667, 0.3789], ["N", 0.8333, 1.0, 0.3789], ["N", 0.6667, 0.1667, 0.3789], ["N", 0.8333, 0.5, 0.3789], ["N", 0.0, 0.8333, 0.3789], ["N", 1.0, 0.3333, 0.3789], ["H", 0.3333, 1.0, 0.3562], ["H", 0.1667, 0.1667, 0.3562], ["H", 0.3333, 0.5, 0.3562], ["H", 0.5, 0.8333, 0.3562], ["H", 0.6667, 0.6667, 0.3562], ["H", 0.6667, 0.1667, 0.3562], ["H", 0.8333, 0.5, 0.3562], ["H", 0.0, 0.8333, 0.3562], ["H", 1.0, 0.3333, 0.3562], ["Ga", 0.9948, 0.5046, 0.0009], ["Ga", 0.165, 0.8338, 0.9984], ["Ga", 0.9964, 0.9973, 0.9989], ["Ga", 0.1641, 0.3329, 0.0002], ["Ga", 0.3297, 0.6651, 0.9992], ["Ga", 0.3354, 0.1644, 0.001], ["Ga", 0.4901, 0.49, 0.9973], ["Ga", 0.6648, 0.8328, 0.0], ["Ga", 0.4968, 0.999, 0.9994], ["Ga", 0.6629, 0.3319, 0.0016], ["Ga", 0.8303, 0.6682, 0.0037], ["Ga", 0.8342, 0.1687, 0.9978], ["N", 0.1655, 0.6681, 0.0139], ["N", 0.3309, 0.9966, 0.0146], ["N", 0.165, 0.1646, 0.0133], ["N", 0.3298, 0.4999, 0.0137], ["N", 0.4975, 0.8317, 0.0135], ["N", 0.4978, 0.3315, 0.0152], ["N", 0.657, 0.6618, 0.0137], ["N", 0.8314, 0.0012, 0.0136], ["N", 0.6662, 0.1648, 0.0132], ["N", 0.8288, 0.4996, 0.016], ["N", 0.001, 0.8343, 0.0146], ["N", 0.9984, 0.3371, 0.0135], ["Ga", 0.167, 0.6674, 0.0574], ["Ga", 0.3329, 0.9992, 0.0577], ["Ga", 0.1664, 0.1661, 0.0572], ["Ga", 0.3333, 0.5004, 0.0572], ["Ga", 0.4995, 0.8331, 0.0572], ["Ga", 0.4998, 0.3337, 0.058], ["Ga", 0.6639, 0.6654, 0.0574], ["Ga", 0.8333, 0.0005, 0.0572], ["Ga", 0.6669, 0.166, 0.0572], ["Ga", 0.8329, 0.4997, 0.0587], ["Ga", 0.0015, 0.8344, 0.0578], ["Ga", 0.9997, 0.3338, 0.0573], ["N", 0.0, 0.5, 0.072], ["N", 0.1667, 0.8333, 0.072], ["N", 0.0, 0.0, 0.072], ["N", 0.1667, 0.3333, 0.072], ["N", 0.3333, 0.6667, 0.072], ["N", 0.3333, 0.1667, 0.072], ["N", 0.5, 0.5, 0.072], ["N", 0.6667, 0.8333, 0.072], ["N", 0.5, 0.0, 0.072], ["N", 0.6667, 0.3333, 0.072], ["N", 0.8333, 0.6667, 0.072], ["N", 0.8333, 0.1667, 0.072], ["Ga", 0.0, 0.5, 0.1156], ["Ga", 0.1667, 0.8333, 0.1156], ["Ga", 0.0, 0.0, 0.1156], ["Ga", 0.1667, 0.3333, 0.1156], ["Ga", 0.3333, 0.6667, 0.1156], ["Ga", 0.3333, 0.1667, 0.1156], ["Ga", 0.5, 0.5, 0.1156], ["Ga", 0.6667, 0.8333, 0.1156], ["Ga", 0.5, 0.0, 0.1156], ["Ga", 0.6667, 0.3333, 0.1156], ["Ga", 0.8333, 0.6667, 0.1156], ["Ga", 0.8333, 0.1667, 0.1156], ["N", 0.1667, 0.6667, 0.1298], ["N", 0.3333, 1.0, 0.1298], ["N", 0.1667, 0.1667, 0.1298], ["N", 0.3333, 0.5, 0.1298], ["N", 0.5, 0.8333, 0.1298], ["N", 0.5, 0.3333, 0.1298], ["N", 0.6667, 0.6667, 0.1298], ["N", 0.8333, 1.0, 0.1298], ["N", 0.6667, 0.1667, 0.1298], ["N", 0.8333, 0.5, 0.1298], ["N", 0.0, 0.8333, 0.1298], ["N", 1.0, 0.3333, 0.1298], ["Ga", 0.1667, 0.6667, 0.1734], ["Ga", 0.3333, 1.0, 0.1734], ["Ga", 0.1667, 0.1667, 0.1734], ["Ga", 0.3333, 0.5, 0.1734], ["Ga", 0.5, 0.8333, 0.1734], ["Ga", 0.5, 0.3333, 0.1734], ["Ga", 0.6667, 0.6667, 0.1734], ["Ga", 0.8333, 1.0, 0.1734], ["Ga", 0.6667, 0.1667, 0.1734], ["Ga", 0.8333, 0.5, 0.1734], ["Ga", 0.0, 0.8333, 0.1734], ["Ga", 1.0, 0.3333, 0.1734], ["N", 0.0, 0.5, 0.1876], ["N", 0.1667, 0.8333, 0.1876], ["N", 0.0, 0.0, 0.1876], ["N", 0.1667, 0.3333, 0.1876], ["N", 0.3333, 0.6667, 0.1876], ["N", 0.3333, 0.1667, 0.1876], ["N", 0.5, 0.5, 0.1876], ["N", 0.6667, 0.8333, 0.1876], ["N", 0.5, 0.0, 0.1876], ["N", 0.6667, 0.3333, 0.1876], ["N", 0.8333, 0.6667, 0.1876], ["N", 0.8333, 0.1667, 0.1876], ["Ga", 0.0, 0.5, 0.2312], ["Ga", 0.1667, 0.8333, 0.2312], ["Ga", 0.0, 0.0, 0.2312], ["Ga", 0.1667, 0.3333, 0.2312], ["Ga", 0.3333, 0.6667, 0.2312], ["Ga", 0.3333, 0.1667, 0.2312], ["Ga", 0.5, 0.5, 0.2312], ["Ga", 0.6667, 0.8333, 0.2312], ["Ga", 0.5, 0.0, 0.2312], ["Ga", 0.6667, 0.3333, 0.2312], ["Ga", 0.8333, 0.6667, 0.2312], ["Ga", 0.8333, 0.1667, 0.2312], ["N", 0.1667, 0.6667, 0.2454], ["N", 0.3333, 1.0, 0.2454], ["N", 0.1667, 0.1667, 0.2454], ["N", 0.3333, 0.5, 0.2454], ["N", 0.5, 0.8333, 0.2454], ["N", 0.5, 0.3333, 0.2454], ["N", 0.6667, 0.6667, 0.2454], ["N", 0.8333, 1.0, 0.2454], ["N", 0.6667, 0.1667, 0.2454], ["N", 0.8333, 0.5, 0.2454], ["N", 0.0, 0.8333, 0.2454], ["N", 1.0, 0.3333, 0.2454], ["H", 0.3333, 1.0, 0.2681], ["H", 0.1667, 0.1667, 0.2681], ["H", 0.3333, 0.5, 0.2681], ["H", 0.5, 0.8333, 0.2681], ["H", 0.6667, 0.6667, 0.2681], ["H", 0.6667, 0.1667, 0.2681], ["H", 0.8333, 0.5, 0.2681], ["H", 0.0, 0.8333, 0.2681], ["H", 1.0, 0.3333, 0.2681], ["O", 0.7923, 0.2811, 0.7244], ["O", 0.3525, 0.2925, 0.7616], ["O", 0.0867, 0.7298, 0.8148], ["Ti", 0.4975, 0.9891, 0.8703], ["O", 0.8506, 0.4824, 0.9066], ["Ti", 0.7986, 0.0723, 0.8784], ["O", 0.9794, 0.5502, 0.9609], ["O", 0.8798, 0.2529, 0.8931], ["Hf", 0.1634, 0.6693, 0.9328], ["O", 0.8097, 0.7132, 0.7314], ["O", 0.1617, 0.9226, 0.8554], ["O", 0.9554, 0.8075, 0.9018], ["Hf", 0.5069, 0.841, 0.9328], ["O", 0.6252, 0.9898, 0.9022], ["Hf", 0.0057, 0.3702, 0.7207], ["O", 0.5981, 0.7408, 0.8166], ["Hf", 0.5606, 0.5462, 0.8188], ["O", 0.151, 0.3081, 0.959], ["Ti", 0.5315, 0.5587, 0.8903], ["O", 0.0644, 0.6113, 0.7253], ["Ti", 0.8515, 0.0213, 0.6847], ["O", 0.9296, 0.1137, 0.8446], ["O", 0.4812, 0.9831, 0.9586], ["O", 0.0314, 0.5237, 0.6679], ["O", 0.3197, 0.6489, 0.6655], ["O", 0.3485, 0.1499, 0.96], ["O", 0.4945, 0.5928, 0.7168], ["Ti", 0.4874, 0.4348, 0.7367], ["O", 0.5688, 0.5569, 0.7711], ["O", 0.6602, 0.8312, 0.9578], ["O", 0.5194, 0.698, 0.9058], ["O", 0.1908, 0.821, 0.666], ["O", 0.0076, 0.0338, 0.6653], ["Ti", 0.2352, 0.1121, 0.7623], ["Ti", 0.3604, 0.0041, 0.6848], ["Ti", 0.8447, 0.4323, 0.8094], ["O", 0.4918, 0.1125, 0.845], ["O", 0.3621, 0.8286, 0.852], ["O", 0.4541, 0.0846, 0.9015], ["Hf", 0.0636, 0.0161, 0.884], ["O", 0.4902, 0.1601, 0.7075], ["Ti", 0.9213, 0.8979, 0.7472], ["O", 0.9112, 0.8712, 0.8419], ["O", 0.3827, 0.3838, 0.8982], ["O", 0.0549, 0.069, 0.7814], ["Ti", 0.2533, 0.3689, 0.856], ["Ti", 0.7527, 0.1693, 0.7637], ["O", 0.6677, 0.5888, 0.8591], ["Hf", 0.8442, 0.6246, 0.8794], ["O", 0.0667, 0.8425, 0.7628], ["Ti", 0.6552, 0.3143, 0.7038], ["O", 0.964, 0.9639, 0.959], ["O", 0.1316, 0.4333, 0.8647], ["Hf", 0.7659, 0.9147, 0.8199], ["Hf", 0.0135, 0.2289, 0.8029], ["O", 0.5133, 0.5672, 0.6614], ["O", 0.097, 0.2041, 0.9071], ["Ti", 0.1812, 0.771, 0.8513], ["Ti", 0.8013, 0.5091, 0.9439], ["O", 0.9826, 0.2906, 0.7604], ["Ti", 0.3476, 0.5061, 0.688], ["Ti", 0.1727, 0.1836, 0.6911], ["O", 0.3215, 0.6741, 0.9571], ["Ti", 0.3404, 0.008, 0.9322], ["O", 0.3258, 0.3377, 0.7086], ["Ti", 0.0928, 0.6912, 0.7627], ["O", 0.2215, 0.1772, 0.8589], ["O", 0.6533, 0.4142, 0.7467], ["O", 0.8187, 0.6713, 0.9627], ["O", 0.2078, 0.3405, 0.8173], ["O", 0.856, 0.9673, 0.8992], ["O", 0.209, 0.5127, 0.7105], ["O", 0.1326, 0.0617, 0.7249], ["O", 0.8671, 0.1942, 0.9573], ["O", 0.9685, 0.3759, 0.8151], ["Hf", 0.8229, 0.8222, 0.9346], ["O", 0.2493, 0.0546, 0.8045], ["O", 0.4332, 0.4289, 0.9594], ["O", 0.4538, 0.3322, 0.8254], ["O", 0.703, 0.5978, 0.9135], ["O", 0.1796, 0.8345, 0.9567], ["O", 0.803, 0.1278, 0.6647], ["O", 0.349, 0.0367, 0.7555], ["O", 0.8037, 0.6529, 0.6649], ["O", 0.6047, 0.4577, 0.6999], ["O", 0.2855, 0.116, 0.6663], ["O", 0.3308, 0.8546, 0.7118], ["O", 0.2256, 0.3447, 0.6621], ["O", 0.8716, 0.4832, 0.8516], ["Ti", 0.1768, 0.6636, 0.6881], ["Ti", 0.4022, 0.9146, 0.7493], ["O", 0.0231, 0.2178, 0.7019], ["O", 0.0801, 0.4617, 0.9194], ["O", 0.5941, 0.0147, 0.7531], ["O", 0.8467, 0.8272, 0.7851], ["O", 0.7169, 0.2678, 0.7903], ["Ti", 0.6726, 0.6438, 0.6882], ["Hf", 0.2901, 0.2716, 0.9351], ["Hf", 0.0477, 0.8922, 0.8095], ["O", 0.8066, 0.0707, 0.7905], ["O", 0.6613, 0.9894, 0.8487], ["O", 0.698, 0.3266, 0.6657], ["O", 0.6789, 0.3558, 0.961], ["O", 0.4206, 0.5322, 0.8531], ["O", 0.0853, 0.6565, 0.884], ["Ti", 0.0059, 0.2742, 0.9309], ["O", 0.2775, 0.7568, 0.7699], ["O", 0.2093, 0.0536, 0.9145], ["O", 0.7156, 0.8424, 0.6688], ["O", 0.9156, 0.5433, 0.774], ["Ti", 0.3574, 0.1584, 0.8363], ["Ti", 0.7502, 0.5803, 0.7653], ["Ti", 0.9851, 0.4405, 0.8796], ["O", 0.3318, 0.8304, 0.9122], ["O", 0.4836, 0.0039, 0.6618], ["O", 0.8373, 0.9715, 0.7258], ["O", 0.7392, 0.5421, 0.8071]]}, "definitions": "The barrier for holes is the channel's valence edge less the insulator's, and that for electrons is the insulator's conduction edge less the channel's. By our own rule, the glass's valence edge passes over one filled level for every 20 anions, which in oxides usually puts it 0.2 to 0.7 eV under the highest, and with nitrogen can put it further. Its conduction edge passes over up to as many empty levels that are spread over fewer than ten atoms.", "run_times": ["r²SCAN and HSE06 on the channel's crystal (4 atoms): 11 s on 16 vCPUs (Intel Xeon).", "melt, quench and vibrations of the glass with PET-MAD, 6 runs (102 atoms): 1,561 to 2,541 s each on 4 vCPUs (AMD EPYC).", "r²SCAN relaxation of the glass in the DFT code, 6 runs (102 atoms): 176 to 588 s each on 16 vCPUs (AMD EPYC).", "levels of the glass in the DFT code, once with HSE06 and twice with dielectric-dependent PBE0, 6 runs (102 atoms): 340 to 670 s each on 16 vCPUs (AMD EPYC).", "melt and quench of the insulator on the channel with PET-MAD, 10 runs (285 atoms): 932 to 2,369 s each on 16 vCPUs (AMD EPYC, Intel Xeon).", "r²SCAN relaxation of the stack in the DFT code, 10 runs (375 atoms): 422 to 1,216 s each on 16 vCPUs (AMD EPYC, Intel Xeon)."]}